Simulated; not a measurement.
{"material": "amorphous Zr₈₄Ti₁₆ oxide", "family": "amorphous high-κ oxides", "design": {"base": "Zr", "second": "Ti", "second_percent": 16, "third": null, "third_percent": 0, "fourth": null, "fourth_percent": 0, "nitrogen": 0}, "nominal_atomic_percent": {"O": 66.67, "Ti": 5.33, "Zr": 28.0}, "method": "One cell of this glass, which learned potentials quenched from the melt and DFT then relaxed. One cell's values scatter about the glass's. Springs kept the hot anions from pairing. So fast a quench leaves more disorder than a real glass has, and the composition may really crystallise or unmix. VASP then calculated the cells in r²SCAN+rVV10 at one k-point, without spin. A cell counts as relaxed if no force is over 0.15 eV/Å. A learned potential proposes how the ions follow a strain or a field, and directions in which it slides are pinned. That can leave one cell's modulus a fifth too high. The moduli are Voigt's averages, an upper bound. Neighbours are counted within 1.32 times the cation's usual distance to its three nearest anions, and their means are over the cations. The mean bond length averages each kind of bond's median. The formation energy is from the elements' crystals and molecules, whose runs had their own cutoff and k-meshes, with no correction. The electrons' responses are plain r²SCAN's. The spectrum is of independent electrons on a finer mesh, with the empty bands raised by HSE06's shift. Tauc's line is fitted where α is 30,000 to 200,000 per cm, and no gap is given where it ends well below the cells' lowest transitions. The index is at 633 nm, from ε∞ in a finite field, with that spectrum's dispersion.", "check_against_measurements": {"summary": "Against measurements on dense films and bulk glasses of oxides and oxynitrides, this method's mean error, and its root-mean-square error in a change, were: density 1% low and 5% (45 cases); Young's modulus 18% low and 21% (29 cases); index 1% high and 3% (34 cases); dielectric constant κ 3% low and 37% (76 cases); Tauc gap 13% low and 23% (31 cases, and 1 with no value). Over amorphous materials of all sorts, they were 1% high and 2% for 50 bond lengths, and 1% high and 13% for 53 coordination numbers. No formation energy or thermal conductivity was compared.", "properties": {"density": {"bar": "met", "least_change_taken_as_resolved": "12%"}, "Young's modulus": {"bar": "missed, with an error in a change of 21% (23% among films), against a bar of 11% and 64% for predicting no change", "least_change_taken_as_resolved": "26%"}, "refractive index": {"bar": "missed, with an error in a change of 4.1% among films, against a bar of 3.5% and 19% for predicting no change", "least_change_taken_as_resolved": "7%"}, "dielectric constant κ": {"bar": "missed, with an error in a change of 37% (45% among films), against a bar of 15% and 90% for predicting no change", "least_change_taken_as_resolved": "57%"}, "Tauc gap": {"bar": "missed, with an error in a change of 23%, against a bar of 9% and 39% for predicting no change", "least_change_taken_as_resolved": "26%"}, "mean bond length": {"bar": "missed, with an error in a change of 2.7% among films, against a bar of 2% and 22% for predicting no change", "least_change_taken_as_resolved": "4%"}, "mean coordination number": {"bar": "missed, with an error in a change of 13% (15% among films), against a bar of 10% and 69% for predicting no change", "least_change_taken_as_resolved": "17%"}}}, "known_limit": "In the comparison with measurements, five of nine films with much La or Zr had a calculated κ of 1.6 to 1.8 times the measured one, though two of LaLuO₃ had a third too little. So a rise in κ that comes from adding either may not be real.", "atoms_in_the_cell": {"O": 68, "Ti": 6, "Zr": 28}, "density_g_per_cm3": 5.247, "youngs_modulus_gpa": 127.707, "mean_coordination": 6.529, "mean_bond_length_angstrom": 2.105, "formation_energy_ev_per_atom": -3.601, "bulk_modulus_gpa": 111.027, "shear_modulus_gpa": 48.807, "failures": [], "structure_from_the_learned_potential": {"cubic_cell_side_angstrom": 10.774, "positions_angstrom": {"O": [[6.69, 9.054, 1.419], [6.501, 8.528, 9.578], [0.498, 8.857, 8.768], [4.102, 9.877, 1.95], [1.438, 7.841, 3.015], [1.691, 9.081, 5.095], [9.944, 0.49, 2.927], [5.884, 6.262, 0.715], [1.486, 3.754, 10.252], [1.292, 0.704, 7.657], [10.338, 0.804, 10.169], [2.408, 1.307, 9.886], [4.103, 4.384, 9.968], [7.025, 8.401, 3.799], [7.332, 0.214, 10.235], [5.065, 10.657, 8.971], [9.021, 4.41, 3.153], [6.215, 4.737, 4.017], [9.717, 8.77, 3.483], [7.804, 3.548, 6.791], [6.787, 8.816, 6.942], [4.334, 6.785, 8.276], [6.011, 0.155, 3.287], [6.63, 1.183, 6.987], [7.897, 1.137, 1.876], [5.058, 3.926, 6.645], [3.808, 8.79, 10.437], [7.392, 3.386, 1.191], [0.81, 5.783, 4.429], [1.286, 9.931, 1.482], [8.982, 6.484, 4.627], [9.81, 5.305, 7.114], [10.37, 5.816, 9.835], [8.058, 5.256, 10.588], [9.221, 8.84, 0.344], [4.887, 3.898, 1.556], [2.051, 3.221, 7.601], [9.613, 3.175, 9.421], [3.411, 1.115, 6.162], [10.77, 0.252, 5.455], [8.1, 2.386, 4.353], [2.87, 9.495, 7.706], [4.839, 2.345, 3.964], [3.275, 5.313, 3.387], [1.921, 5.949, 8.829], [4.525, 2.468, 8.52], [3.407, 5.693, 6.014], [2.128, 0.716, 3.87], [0.323, 5.306, 1.688], [5.013, 1.42, 0.802], [7.137, 2.842, 9.381], [2.472, 3.357, 4.847], [8.804, 6.577, 1.742], [7.105, 6.371, 6.208], [0.136, 2.74, 4.086], [4.354, 7.449, 2.636], [4.413, 9.287, 4.66], [8.207, 10.365, 5.025], [10.39, 2.42, 6.885], [2.926, 6.134, 0.871], [8.882, 0.129, 7.782], [9.847, 8.352, 6.625], [9.882, 2.891, 1.299], [6.407, 5.064, 8.61], [1.392, 7.783, 10.726], [2.34, 2.956, 1.893], [1.476, 7.398, 6.861], [8.342, 6.928, 8.765]], "Ti": [[9.444, 2.307, 3.042], [1.196, 5.556, 10.585], [9.126, 4.678, 1.336], [4.367, 5.755, 1.816], [5.367, 8.929, 3.172], [6.17, 2.798, 7.709]], "Zr": [[8.527, 1.788, 10.669], [6.318, 7.069, 7.964], [7.907, 4.758, 5.009], [0.724, 10.025, 3.517], [1.324, 1.955, 5.796], [4.384, 4.233, 4.782], [8.15, 8.182, 5.504], [6.113, 2.158, 2.382], [3.321, 2.747, 0.242], [7.035, 10.318, 8.303], [0.793, 9.606, 6.831], [1.471, 4.088, 3.223], [4.015, 0.489, 4.374], [6.136, 4.4, 10.62], [3.506, 4.595, 7.975], [8.796, 1.285, 6.171], [3.411, 0.71, 8.165], [0.106, 9.64, 10.605], [2.727, 8.339, 1.427], [5.385, 10.104, 0.211], [0.603, 2.299, 8.918], [8.534, 4.667, 8.53], [10.276, 6.822, 3.122], [8.085, 10.145, 3.013], [2.261, 7.027, 4.996], [7.75, 7.449, 0.133], [10.57, 6.863, 7.976], [2.77, 7.908, 8.902]]}}, "structure_relaxed_by_dft": {"cubic_cell_side_angstrom": 10.754, "positions_angstrom": {"O": [[6.669, 9.041, 1.408], [6.484, 8.511, 9.55], [0.446, 8.838, 8.75], [4.074, 9.885, 1.999], [1.438, 7.825, 3.015], [1.736, 9.086, 5.09], [9.925, 0.482, 2.907], [5.871, 6.257, 0.702], [1.472, 3.746, 10.235], [1.283, 0.699, 7.648], [10.306, 0.808, 10.151], [2.404, 1.294, 9.877], [4.103, 4.372, 9.97], [7.021, 8.374, 3.772], [7.322, 0.197, 10.213], [5.054, 10.659, 8.969], [9.037, 4.416, 3.164], [6.227, 4.629, 3.972], [9.7, 8.747, 3.487], [7.808, 3.513, 6.776], [6.778, 8.792, 6.918], [4.334, 6.755, 8.291], [6.015, 0.159, 3.28], [6.619, 1.181, 6.975], [7.885, 1.146, 1.849], [5.052, 3.901, 6.616], [3.818, 8.782, 10.441], [7.4, 3.431, 1.228], [0.809, 5.776, 4.431], [1.284, 9.905, 1.48], [8.961, 6.475, 4.614], [9.761, 5.317, 7.062], [10.343, 5.811, 9.801], [8.041, 5.258, 10.557], [9.2, 8.849, 0.405], [4.887, 3.901, 1.575], [2.056, 3.205, 7.578], [9.595, 3.173, 9.405], [3.389, 1.089, 6.133], [10.746, 0.24, 5.441], [8.043, 2.372, 4.296], [2.856, 9.48, 7.732], [4.794, 2.326, 3.972], [3.261, 5.323, 3.378], [1.918, 5.925, 8.811], [4.518, 2.475, 8.503], [3.413, 5.683, 6.011], [2.105, 0.734, 3.85], [0.335, 5.31, 1.677], [5.036, 1.447, 0.832], [7.114, 2.826, 9.388], [2.462, 3.366, 4.839], [8.772, 6.555, 1.739], [7.062, 6.337, 6.164], [0.128, 2.722, 4.08], [4.343, 7.44, 2.621], [4.439, 9.248, 4.675], [8.189, 10.344, 4.996], [10.366, 2.414, 6.871], [2.916, 6.133, 0.85], [8.861, 0.126, 7.766], [9.84, 8.333, 6.592], [9.875, 2.893, 1.297], [6.394, 5.021, 8.57], [1.388, 7.775, 10.694], [2.339, 2.961, 1.898], [1.496, 7.396, 6.861], [8.31, 6.915, 8.737]], "Ti": [[9.429, 2.289, 3.015], [1.187, 5.534, 10.573], [9.077, 4.671, 1.34], [4.354, 5.747, 1.798], [5.364, 8.906, 3.168], [6.161, 2.799, 7.699]], "Zr": [[8.512, 1.775, 10.643], [6.312, 7.042, 7.932], [7.906, 4.743, 5.012], [0.723, 10.007, 3.515], [1.325, 1.945, 5.774], [4.367, 4.226, 4.765], [8.146, 8.18, 5.477], [6.143, 2.214, 2.462], [3.332, 2.724, 0.261], [7.005, 10.287, 8.288], [0.79, 9.586, 6.818], [1.446, 4.086, 3.224], [3.995, 0.459, 4.334], [6.129, 4.388, 10.602], [3.506, 4.59, 7.958], [8.766, 1.274, 6.156], [3.394, 0.715, 8.141], [0.104, 9.63, 10.587], [2.726, 8.331, 1.427], [5.372, 10.13, 0.224], [0.601, 2.295, 8.89], [8.53, 4.657, 8.514], [10.257, 6.804, 3.12], [8.07, 10.118, 2.971], [2.27, 7.026, 4.984], [7.727, 7.45, 0.136], [10.564, 6.847, 7.952], [2.776, 7.88, 8.902]]}}, "run_times": ["melt and quench on the learned potential PET-MAD-S 1.6 (with VASP's single points, to correct its pressure), 6 runs (99 to 102 atoms): 6,944 to 9,724 s each on 4 vCPUs (AMD EPYC).", "r²SCAN+rVV10 relaxation in VASP, 6 runs (99 to 102 atoms): 445 to 1,026 s each on 16 vCPUs (AMD EPYC, Intel Xeon).", "r²SCAN response to a field in VASP, 4 runs (99 to 102 atoms): 1,269 to 2,412 s each on 16 vCPUs (AMD EPYC, Intel Xeon).", "r²SCAN+rVV10 force constants in VASP, 4 runs (99 to 102 atoms): 513 to 1,324 s each on 16 vCPUs (AMD EPYC, Intel Xeon).", "r²SCAN+rVV10 elastic constants in VASP, 6 runs (99 to 102 atoms): 853 to 1,473 s each on 16 vCPUs (AMD EPYC, Intel Xeon).", "HSE06 levels in VASP, 4 runs (99 to 102 atoms): 296 to 353 s each on 16 vCPUs (AMD EPYC).", "r²SCAN optical spectrum in VASP, 4 runs (99 to 102 atoms): 637 to 1,588 s each on 16 vCPUs (AMD EPYC, Intel Xeon)."]}